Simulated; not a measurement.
{"formula": "CsMnBr2Cl", "space_group": "P4/mmm", "property": "magnetocrystalline anisotropy and orbital moments", "method": {"name": "r²SCAN with spin–orbit coupling, in the projected form, by second variation", "program": "dft", "known_error": "On insulators with first-row d³ or high-spin d⁵ ions in our tests, it missed the measured anisotropy by up to 0.35 meV per magnetic atom. On eight of those in the DFT code, second variation missed by up to 0.13 meV, which was half of that crystal's measured value, and gave the wrong sign for one with a tiny anisotropy. r²SCAN has no unique form for spins that can tilt. On 60 random magnets with small cells, in the DFT code but with older PAW data and coarser k-meshes, the spin–orbit part in its multicollinear form, which we trust less, differed from the projected form's by a median of 21%, and had the other sign for 6. In the projected form, second variation came within 10% of self-consistent runs for 56 of the 58 of those that had both."}, "notes": ["Spin–orbit coupling is added to the collinear state by second variation. In r²SCAN the spin moments within atomic spheres are Mn ±4.41 μB. This calculation leaves out the U, so its moments and gap differ from the ground state's. Without spin–orbit coupling, and on a rough k-mesh, the gap is about 3.7 eV.", "The anisotropy is for 0 K, and includes the dipolar energy. We haven't tested the orbital moments against measurements.", "The remaining notes are on the crystal's structure and ground state.", "In our tests on five chlorides and bromides, the gap in r²SCAN with a U was up to 1.5 eV too narrow.", "r²SCAN+U+rVV10 can choose the wrong magnetic order, or give one to a crystal that really has none."], "caution": "Some of these results are doubtful; see the notes after them.", "values": {"anisotropy_constant_MJ_per_m3": 0.22, "anisotropy_energy_meV_per_magnetic_atom": 0.2, "easy_axis": "c", "direction_is_clear_of_the_known_error": false, "orbital_moments_μB": {"spins along c": {"Mn": 0.015}, "spins along a": {"Mn": 0.008}}}, "structure": {"cell": {"a": 5.397, "c": 5.072}, "sites": [["Cs", "1a", 0, 0, 0], ["Mn", "1d", 0.5, 0.5, 0.5], ["Br", "2e", 0, 0.5, 0.5], ["Cl", "1c", 0.5, 0.5, 0]], "relaxed_in": "r²SCAN+U+rVV10 (U = 1.7 eV on Mn)", "starting_structure": "a calculated one from the Alexandria database"}, "ground_state": {"method": "r²SCAN+U+rVV10", "program": "dft", "energy_above_hull_meV_per_atom": 23, "magnetic_order": "antiferromagnetic"}, "notes_on_the_results": {"notes": ["In the calculated order, spins are opposed in all of the Mn–Mn pairs at 5.07 Å and in all at 5.40 Å. The real crystal's pattern can be another.", "The easy axis comes out as c. Spins at right angles to it, along a, cost 0.199 meV per magnetic atom more, so K = 0.215 MJ/m³, to within about 0.001 from the k-points and their smearing. In our tests on insulators semilocal functionals have missed by as much as this K, so which direction is easiest is in some doubt.", "In meV per magnetic atom, the energy along a less that along c is made of +0.202 from spin–orbit coupling in second variation and −0.003 from the dipolar fields between the atoms (without a sample's shape). Half the change in each element's spin–orbit energy is Cs +0.000, Mn +0.120, Br +0.114, Cl −0.035. That splits what two elements cause together equally between them, and would add up to the first part if second order were exact.", "Orbital moments are means over a site's atoms, projected on orthogonalised (Löwdin) atomic orbitals, in second variation, and positive where parallel to the atom's spin.", "The dipolar part is summed over the spin density of the run without spin–orbit coupling. It leaves out each atom's field on itself, taking an atom to be all the points that lie nearest to it. With touching spheres as the atoms, it would be −0.005 meV per magnetic atom, in place of −0.003.", "In its projected form, r²SCAN sees the spin density only along the direction that is being tested, so a tilt of the spins away from that direction has no exchange field.", "The finest k-mesh has 216 points, with a smearing of 0.05 eV. The directions are compared by their free energies at that smearing. The PAW data and the cutoff, of 528 eV, are the defaults of the DFT code."]}, "run_times": {"this_property": ["r²SCAN single point (10 atoms, 3×3×3 k-mesh, spin-polarised): 18 s on 4 vCPUs (Intel Xeon).", "NumPy and SciPy, dipolar sum over the spin density: 12 s on 4 vCPUs (Intel Xeon).", "r²SCAN single point with force-theorem magnetic anisotropy, continued from the converged state (10 atoms, 3×3×3 k-mesh, 6×6×6 k-mesh for the non-self-consistent bands, spin-polarised): 2.5 min on 4 vCPUs (Intel Xeon).", "Together these used 12 vCPU-minutes."]}}